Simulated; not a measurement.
{"series": "Mg through sheets with one metal vacancy", "what_changes": "the sheet", "about": "These values are gathered from the members' own records, and the series may have further members that aren't given here. A pair of members is compared in the methods that have both. The methods disagree on it if two put it in opposite orders, each by more than any stated margin, and it's otherwise too close to tell if one is within that margin. Signs are counted likewise. A percentage is null where the mean size is within the margin. Agreement between methods doesn't show that they're right.", "quantities": [{"quantity": "the barrier for one neutral atom to pass through, from where it lands on the upper face (0 where it falls into the opening; a low one can hide a deep trap, as it leaves out the energy to get away), in eV", "methods_and_checks": ["Plane-wave PAW DFT in our DFT code, on a neutral, free-standing sheet. r²SCAN+rVV10 (in TaS₂ and NbS₂, rev-vdW-DF2) relaxed the minima and paths, which the learned potential PET-MAD-S 1.6 proposed, and the other functionals are single points at its structures. The barriers are unchecked, as we found no measured one for a metal's passage through a known opening. Against related measurements, mostly on supported sheets or bulk crystals, r²SCAN+rVV10 missed two of our marks. Taking a top under the free atom's energy plus 0.3 eV as passable, it gave 4 of 5 reported outcomes (3 of them inferred with DFT's help), but not the only one that was blocked, Au at bilayer silica. For K on graphene it gave a binding 46% (0.46 eV) stronger, and a height just over 7% lower, than those on graphite, against marks of 25% and 7%. It met our marks on 6 bond lengths in graphene's holes (1.2% off on average; 4 are EXAFS fits of N-doped carbon powders) and on adatoms' sites and magnetism (5 of 6 right, but not Co's site). The search can miss a lower path or minimum. A second one, with other random starts and twice the effort, moved 5 of 58 random cases' barriers by over 0.1 eV: one down by 0.4 eV (53%), and four up by 8 to 14%. Another learned potential led DFT to a barrier over 0.1 eV lower in 2 of 27 (by 4 to 5%), and to such a deeper minimum in 1 of 28 (by 7% of its binding). Cells about twice as large moved 10 barriers by 0.05 eV on average (1.5% of their mean, but 45% of the smallest), and their binding energies by up to 7%, though the cases that depend most on the k-mesh weren't among them. In 4 cases VASP, on the same structures, differed by up to 0.02 eV in the barrier (at most 8%) and up to 0.13 eV in the binding energy (29% of that one)."], "members": [{"member": "monolayer 1H-MoSe₂", "note": "From above the atom relaxes as far as it does from below, so no barrier was found on the way in. What holds it back is the depth of its minimum. In r²SCAN+rVV10 the opening holds the atom 4.6 eV more tightly than the perfect sheet does, so getting away costs more than passing.", "r²SCAN+rVV10": 0.0}, {"member": "monolayer 1H-MoTe₂", "note": "In r²SCAN+rVV10 the opening holds the atom 3.2 eV more tightly than the perfect sheet does, so getting away costs more than passing.", "r²SCAN+rVV10": 0.0, "HSE06+rVV10": 0.0, "rev-vdW-DF2": 0.0, "RPBE": 0.0}, {"member": "monolayer 1H-TaS₂", "note": "From above the atom relaxes as far as it does from below, so no barrier was found on the way in. What holds it back is the depth of its minimum. Another drop stopped further out, at a height of 2.4 Å and 1.6 eV higher in rev-vdW-DF2, and the hop in from there wasn't climbed. In rev-vdW-DF2 the opening holds the atom 2.3 eV more tightly than the perfect sheet does, so getting away costs more than passing.", "rev-vdW-DF2": 0.0}, {"member": "monolayer 1H-WSe₂", "note": "From above the atom relaxes as far as it does from below, so no barrier was found on the way in. What holds it back is the depth of its minimum. In r²SCAN+rVV10 the opening holds the atom 4.7 eV more tightly than the perfect sheet does, so getting away costs more than passing.", "r²SCAN+rVV10": 0.0}, {"member": "monolayer 1T-PtSe₂", "note": "A trap lies on the path, out of which the atom has to climb about 2.9 eV in r²SCAN+rVV10, more than the barrier from above. On the way from below the atom meets a trap, out of which it has to climb about 3.4 eV in r²SCAN+rVV10, more than the barrier from that side. A negative barrier means that those single points put the top's structure under the landing's, so that they show no barrier at that structure. In r²SCAN+rVV10 the opening holds the atom 4.2 eV more tightly than the perfect sheet does, so getting away costs more than passing. The finer k-mesh moved r²SCAN+rVV10's barrier from 0.03 to -0.16 eV, so it probably depends on the cell's size too. On that mesh the guest leaves a band partly filled, which at this coverage costs an energy that a lone atom wouldn't pay.", "r²SCAN+rVV10": -0.16, "HSE06+rVV10": -0.18, "rev-vdW-DF2": -0.13, "RPBE": -0.12}], "agreement": {"margin": 0.1, "all methods": {"on_each_member's_sign": {"agree": 1, "disagree": 0, "too_close_to_tell": 1}, "on_each_pair's_order": {"agree": 1, "disagree": 0}}, "rev-vdW-DF2 against r²SCAN+rVV10": {"on_each_member's_sign": {"agree": 1, "disagree": 0, "too_close_to_tell": 1}, "on_each_pair's_order": {"agree": 1, "disagree": 0}, "mean_difference": 0.015, "mean_absolute_difference_as_percent_of_the_mean_size": null, "mean_absolute_difference_in_changes_between_members_as_percent_of_their_mean_size": 18.8}, "HSE06+rVV10 against r²SCAN+rVV10": {"on_each_member's_sign": {"agree": 1, "disagree": 0, "too_close_to_tell": 1}, "on_each_pair's_order": {"agree": 1, "disagree": 0}, "mean_difference": -0.01, "mean_absolute_difference_as_percent_of_the_mean_size": null, "mean_absolute_difference_in_changes_between_members_as_percent_of_their_mean_size": 12.5}, "RPBE against r²SCAN+rVV10": {"on_each_member's_sign": {"agree": 1, "disagree": 0, "too_close_to_tell": 1}, "on_each_pair's_order": {"agree": 1, "disagree": 0}, "mean_difference": 0.02, "mean_absolute_difference_as_percent_of_the_mean_size": null, "mean_absolute_difference_in_changes_between_members_as_percent_of_their_mean_size": 25.0}}}, {"quantity": "the atom's binding energy in the deepest minimum that was found at the opening with the sheet's atoms in their places, from the free atom (positive where it binds), in eV", "methods_and_checks": ["Plane-wave PAW DFT in our DFT code, on a neutral, free-standing sheet. r²SCAN+rVV10 (in TaS₂ and NbS₂, rev-vdW-DF2) relaxed the minima and paths, which the learned potential PET-MAD-S 1.6 proposed, and the other functionals are single points at its structures. The barriers are unchecked, as we found no measured one for a metal's passage through a known opening. Against related measurements, mostly on supported sheets or bulk crystals, r²SCAN+rVV10 missed two of our marks. Taking a top under the free atom's energy plus 0.3 eV as passable, it gave 4 of 5 reported outcomes (3 of them inferred with DFT's help), but not the only one that was blocked, Au at bilayer silica. For K on graphene it gave a binding 46% (0.46 eV) stronger, and a height just over 7% lower, than those on graphite, against marks of 25% and 7%. It met our marks on 6 bond lengths in graphene's holes (1.2% off on average; 4 are EXAFS fits of N-doped carbon powders) and on adatoms' sites and magnetism (5 of 6 right, but not Co's site). The search can miss a lower path or minimum. A second one, with other random starts and twice the effort, moved 5 of 58 random cases' barriers by over 0.1 eV: one down by 0.4 eV (53%), and four up by 8 to 14%. Another learned potential led DFT to a barrier over 0.1 eV lower in 2 of 27 (by 4 to 5%), and to such a deeper minimum in 1 of 28 (by 7% of its binding). Cells about twice as large moved 10 barriers by 0.05 eV on average (1.5% of their mean, but 45% of the smallest), and their binding energies by up to 7%, though the cases that depend most on the k-mesh weren't among them. In 4 cases VASP, on the same structures, differed by up to 0.02 eV in the barrier (at most 8%) and up to 0.13 eV in the binding energy (29% of that one)."], "members": [{"member": "monolayer 1H-MoSe₂", "r²SCAN+rVV10": 5.06, "HSE06+rVV10": 5.21, "rev-vdW-DF2": 4.26, "RPBE": 3.97}, {"member": "monolayer 1H-MoTe₂", "r²SCAN+rVV10": 3.59, "HSE06+rVV10": 3.62, "rev-vdW-DF2": 2.98, "RPBE": 2.79}, {"member": "monolayer 1H-TaS₂", "rev-vdW-DF2": 4.8, "r²SCAN+rVV10": 5.55, "RPBE": 4.62}, {"member": "monolayer 1H-WSe₂", "r²SCAN+rVV10": 4.99, "HSE06+rVV10": 5.24, "rev-vdW-DF2": 4.09, "RPBE": 3.8}, {"member": "monolayer 1T-PtSe₂", "note": "The finer k-mesh moved r²SCAN+rVV10's barrier from 0.03 to -0.16 eV, so it probably depends on the cell's size too. On that mesh the guest leaves a band partly filled, which at this coverage costs an energy that a lone atom wouldn't pay.", "r²SCAN+rVV10": 5.15, "HSE06+rVV10": 4.92, "rev-vdW-DF2": 4.3, "RPBE": 4.03}], "agreement": {"margin": 0.1, "all methods": {"on_each_member's_sign": {"agree": 5, "disagree": 0}, "on_each_pair's_order": {"agree": 7, "disagree": 1, "too_close_to_tell": 2}}, "rev-vdW-DF2 against r²SCAN+rVV10": {"on_each_member's_sign": {"agree": 5, "disagree": 0}, "on_each_pair's_order": {"agree": 8, "disagree": 0, "too_close_to_tell": 2}, "mean_difference": -0.782, "mean_absolute_difference_as_percent_of_the_mean_size": 16.1, "mean_absolute_difference_in_changes_between_members_as_percent_of_their_mean_size": 16.7}, "RPBE against r²SCAN+rVV10": {"on_each_member's_sign": {"agree": 5, "disagree": 0}, "on_each_pair's_order": {"agree": 8, "disagree": 0, "too_close_to_tell": 2}, "mean_difference": -1.03, "mean_absolute_difference_as_percent_of_the_mean_size": 21.1, "mean_absolute_difference_in_changes_between_members_as_percent_of_their_mean_size": 23.8}, "HSE06+rVV10 against r²SCAN+rVV10": {"on_each_member's_sign": {"agree": 4, "disagree": 0}, "on_each_pair's_order": {"agree": 3, "disagree": 1, "too_close_to_tell": 2}, "mean_difference": 0.05, "mean_absolute_difference_as_percent_of_the_mean_size": 3.5, "mean_absolute_difference_in_changes_between_members_as_percent_of_their_mean_size": 32.8}}}]}